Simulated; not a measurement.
{"formula": "LiTiP2O7", "space_group": "P2_1", "property": "effective masses", "method": {"name": "r²SCAN+U without spin–orbit coupling or phonons, as the bare bands' conductivity masses, averaged over each edge's carriers at 300 K", "program": "The DFT code and BoltzTraP2 26.3.1"}, "notes": ["A carrier's mass is the harmonic mean over directions.", "The distance to the next band is the least at one k-point, among the states within 0.1 eV of the edge.", "A density-of-states mass is that of one band with both spins which would hold as many carriers.", "The moments are held in their order, which a real crystal may have lost at 300 K. Another order, even of nearly the same energy, can halve or double a heavy mass.", "Values are capped at 50 mₑ. A heavier mass is only rough, and the interpolation's noise can make it far too light.", "These masses can depend strongly on the U, and with the same U two codes differed by a quarter in one of our tests. Real carriers in such a crystal may hop as small polarons, which are left out.", "Coordinates of k are in the reciprocal axes of the conventional cell.", "The remaining notes are on the crystal's structure and ground state.", "r²SCAN+U can choose the wrong magnetic order, or give one to a crystal that really has none.", "A U can give moments to a compound with one d electron that really has none, as it does the metal SrVO₃, and VO₂, whose ions really pair."], "caution": "Some of these results are doubtful; see the notes after them.", "values": {"electron_mass_mₑ": 17, "electron_masses_by_direction_mₑ": {"at 3° from a": 8.1, "along b": 26, "at 3° from the normal to the ab plane": "over 50"}, "electron_density_of_states_mass_mₑ": 10, "effective_density_of_conduction_states_at_300_K_per_cm3": 8.5e+20, "conduction_bottom_at": "near k = (0.06, 0, 0.33)", "distance_to_the_next_conduction_band_of_its_spin_eV": 0.0, "distance_to_the_conduction_bottom_of_the_other_spin_eV": 0.65, "hole_mass_mₑ": 24, "hole_masses_by_direction_mₑ": {"along a": 14, "along b": 19, "normal to the ab plane": "over 50"}, "hole_density_of_states_mass_mₑ": 12, "effective_density_of_valence_states_at_300_K_per_cm3": 1e+21, "valence_top_at": "zone-boundary point k = (0, 0, 0.5)", "distance_to_the_next_valence_band_of_its_spin_eV": 0.0, "distance_to_the_valence_top_of_the_other_spin_eV": 2.55}, "structure": {"cell": {"a": 4.912, "b": 8.226, "c": 7.006, "beta": 108.48}, "sites": [["Li", "2a", 0.1714, 0, 0.1648], ["Ti", "2a", 0.2077, 0.3575, 0.2272], ["P", "2a", 0.2183, 0.068, 0.5818], ["P", "2a", 0.4062, 0.6785, 0.0295], ["O", "2a", 0.039, 0.5259, 0.3524], ["O", "2a", 0.1328, 0.1548, 0.3806], ["O", "2a", 0.1995, 0.8211, 0.9898], ["O", "2a", 0.2493, 0.5166, 0.0093], ["O", "2a", 0.3893, 0.182, 0.0946], ["O", "2a", 0.404, 0.2003, 0.7395], ["O", "2a", 0.4012, 0.9201, 0.5808]], "relaxed_in": "r²SCAN+U (U = 1.4 eV on Ti)", "starting_structure": "a calculated one from the Materials Project"}, "ground_state": {"method": "r²SCAN+U", "program": "dft", "energy_above_hull_meV_per_atom": 0, "magnetic_order": "ferromagnetic", "kind_of_order_is_decided_in_this_method": false}, "notes_on_the_results": {"notes": ["The conduction band comes within 0.02 eV of its bottom at the zone-boundary point k = (0, 0, 0.5) too.", "Electrons, whose edge lies at a point near k = (0.06, 0, 0.33): 8.08 mₑ at 3° from a, 26.4 along b and 70 at 3° from the normal to the ab plane, with a harmonic mean of 17.0. Their band comes within 0.02 eV of that edge at the zone-boundary point k = (0, 0, 0.5), where the gap counts as direct. Their density-of-states mass, that of one band with both spins which would hold as many carriers as all their valleys do, is 10.5 mₑ. At the edge's own wavevector, the next band of its spin lies 0.07 eV higher. Among the states within 0.1 eV of the edge, that vertical distance falls to zero. The other spin's edge lies about 0.65 eV higher.", "Holes, whose edge lies at the zone-boundary point k = (0, 0, 0.5): 13.8 mₑ along a, 19.0 along b and 430 normal to the ab plane, with a harmonic mean of 23.5. Their density-of-states mass, that of one band with both spins which would hold as many carriers as all their valleys do, is 11.9 mₑ. At the edge's own wavevector, the next band of its spin lies 0.08 eV lower. Among the states within 0.1 eV of the edge, that vertical distance falls to zero. The other spin's edge lies about 2.55 eV lower.", "The remaining notes are on the crystal's structure and ground state.", "The magnetic order is undecided, since the lowest states are too close to rank with confidence.", "The gap depends on the order: in r²SCAN+U and on the same k-points, another state, with opposed spins and no net moment, has a gap that is 0.12 eV wider."], "on_the_method": {"known_error": "We have no test on magnets or on bands as narrow as its electrons' and holes', whose masses depend strongly on the functional and the U, and whose real carriers often hop as small polarons."}}, "run_times": {"this_property": ["r²SCAN+U single point with band energies, 5 runs (22 atoms, 144 k-points, spin-polarised): from 29 s (bands at 1 k-point) to 1.7 min (bands at 320 k-points) on 16 vCPUs (AMD EPYC), summing to 5.6 min.", "BoltzTraP2, band interpolation and Boltzmann transport (22 atoms, 6 bands, 290 irreducible k-points): 4 s on 4 vCPUs (Intel Xeon).", "Together these used 90 vCPU-minutes."]}}